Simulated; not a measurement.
{"formula": "CrAsTe", "space_group": "Pca2_1", "property": "Bader charges", "method": {"name": "r²SCAN, with Bader's analysis of the density", "program": "our DFT code", "known_error": "In our tests on over 100 crystals, our DFT code's and VASP's mean charges of an element differed by 0.01 e in the median, and by about 0.3 e at most, in perchlorates, where our DFT code's match a calculation with all the electrons."}, "notes": ["A Bader charge is not an oxidation state: in a salt it's usually smaller, and in an alloy it also counts how the atoms share the space.", "Our own script averages the atoms' charges, and gives any maximum of the density on a bond between two like atoms of a non-metal or metalloid to those atoms.", "The values leave out spin–orbit coupling.", "The remaining notes are on the crystal's structure and ground state.", "r²SCAN can choose the wrong magnetic order, or give one to a crystal that really has none."], "caution": "The crystal's structure or ground state is in some doubt; see the notes after the results.", "structure": {"cell": {"a": 6.395, "b": 6.403, "c": 6.397}, "sites": [["Cr", "4a", 0.0135, 0.2297, 0], ["As", "4a", 0.122, 0.1236, 0.3723], ["Te", "4a", 0.1136, 0.6401, 0.1087]], "relaxed_in": "r²SCAN", "starting_structure": "a calculated one from the Alexandria database"}, "values": {"mean_charges_e": {"Cr": 1.02, "As": -0.59, "Te": -0.43}, "mean_basin_volumes_Å3": {"Cr": 12.2, "As": 23.9, "Te": 29.3}}, "ground_state": {"method": "r²SCAN", "program": "our DFT code", "energy_above_hull_meV_per_atom": 6, "magnetic_order": "ferromagnetic"}, "notes_on_the_results": {"notes": ["The remaining notes are on the crystal's structure and ground state.", "Without a U, the gap in r²SCAN of a compound with moments on an open d shell can be several times too narrow."]}, "run_times": {"this_property": ["Our DFT code, r²SCAN single point with Bader charges (12 atoms, 128 k-points, spin-polarised): 2.2 min on 4 vCPUs (AMD EPYC)."]}}